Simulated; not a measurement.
{"formula": "Sr4PdO6", "space_group": "R-3c", "property": "Seebeck coefficient against doping and temperature", "of": {"carriers": "electrons"}, "method": {"name": "Boltzmann equation at a constant relaxation time, on r²SCAN's bands with spin–orbit coupling", "program": "The DFT code and BoltzTraP2 26.3.1"}, "notes": ["BoltzTraP2 interpolated the bands from 80 k-points that symmetry leaves distinct, and misses further points near the edges by about 1 meV.", "Each mass is that of one parabolic band with as many electrons and the same conductivity or Seebeck coefficient.", "The values without an axis are for grains of all orientations side by side.", "While one sign of carrier conducts, the coefficient depends on how the relaxation time changes with energy, and not on its length. The second set of values has scattering in proportion to the density of states, which in doped crystals missed measurements by more, nearly always falling short, and sometimes had the wrong sign.", "Doping only moves the Fermi level in the static crystal's bands, which is crude at 10²¹ per cm³. Phonon drag and polarons are left out, and whether the crystal can be so doped or so heated isn't calculated.", "The remaining notes are on the crystal's structure and ground state.", "In our tests on compounds of Rh, Ir, Pd, Pt or Au with oxygen or a halogen, the gap in r²SCAN was typically 30 to 50% narrower than HSE06's, which may itself be too wide."], "caution": "Some of these results are doubtful; see the notes after them.", "structure": {"cell": {"a": 9.724, "c": 11.901}, "sites": [["Sr", "6a", 0, 0, 0.25], ["Sr", "18e", 0.3696, 0, 0.25], ["Pd", "6b", 0, 0, 0], ["O", "36f", 0.0271, 0.1848, 0.4004]], "relaxed_in": "r²SCAN", "starting_structure": "a calculated one from the Materials Project"}, "values": {"net_doping_per_cm3": [1e+18, 1e+19, 1e+20, 1e+21], "seebeck_coefficient_microvolt_per_K": {"300 K": [-737, -538, -342, -158], "600 K": [-804, -605, -407, -210], "900 K": [-830, -632, -433, -234]}, "seebeck_coefficient_with_scattering_by_density_of_states_microvolt_per_K": {"300 K": [-649, -452, -262, -112], "600 K": [-763, -565, -368, -181], "900 K": [-806, -607, -409, -214]}, "seebeck_coefficient_by_axis_microvolt_per_K": {"a": {"300 K": [-726, -528, -332, -150], "600 K": [-797, -599, -400, -204], "900 K": [-826, -627, -429, -230]}, "c": {"300 K": [-763, -565, -367, -176], "600 K": [-818, -619, -421, -221], "900 K": [-839, -640, -442, -241]}}, "conductivity_over_relaxation_time_1e18_per_ohm_m_s": {"300 K": [0.0083, 0.082, 0.82, 7.4], "600 K": [0.0062, 0.062, 0.62, 5.8], "900 K": [0.0049, 0.049, 0.49, 4.7]}, "conductivity_over_relaxation_time_by_axis_1e18_per_ohm_m_s": {"a": {"300 K": [0.0089, 0.089, 0.88, 7.6], "600 K": [0.0063, 0.063, 0.62, 5.8], "900 K": [0.0049, 0.048, 0.48, 4.5]}, "c": {"300 K": [0.0069, 0.069, 0.7, 7.0], "600 K": [0.0061, 0.061, 0.61, 6.0], "900 K": [0.0051, 0.051, 0.51, 4.9]}}, "fermi_level_above_the_conduction_band_bottom_eV": {"300 K": [-0.15, -0.09, -0.03, 0.05], "600 K": [-0.37, -0.25, -0.13, 0.0], "900 K": [-0.6, -0.42, -0.24, -0.06]}, "conductivity_mass_in_electron_masses": {"300 K": [3.4, 3.4, 3.5, 3.8], "600 K": [4.5, 4.5, 4.5, 4.8], "900 K": [5.7, 5.7, 5.7, 6.0]}, "seebeck_mass_in_electron_masses": {"300 K": [6.6, 6.6, 6.6, 6.6], "600 K": [5.5, 5.5, 5.5, 5.2], "900 K": [4.5, 4.5, 4.5, 4.3]}, "highest_power_factor_over_relaxation_time_1e10_W_per_m_K2_s": {"300 K": 19, "600 K": 26, "900 K": 26}, "doping_at_that_power_factor_per_cm3": {"300 K": 9e+20, "600 K": 1e+21, "900 K": 1e+21}, "seebeck_coefficient_at_that_power_factor_microvolt_per_K": {"300 K": -167, "600 K": -210, "900 K": -234}, "gap_of_these_bands_eV": 2.01}, "ground_state": {"method": "r²SCAN", "program": "dft", "energy_above_hull_meV_per_atom": 0, "magnetic_order": "none"}, "notes_on_the_results": {"notes": ["The bands have a gap of 2.01 eV, against a gap of 2.01 eV without spin–orbit coupling.", "Within 0.3 eV of their bottom, the conduction bands have minima at Γ (one valley, shared by 2 bands), at a point near k = (0.17, 0.17, 0) (one valley, 0.17 eV higher) and at Γ (one valley, 0.21 eV higher). Here k is in the reciprocal axes of the conventional cell. Valleys with a barrier of under 15 meV between them count as one.", "The highest power factor is sought among the dopings of 10¹⁷ to 10²¹ per cm³ that give the coefficient the carriers' own sign, and leave the Fermi level within 0.5 eV of the gap. At 600 and 900 K it is still rising at one of those limits."], "on_the_method": {"known_error": "In our only tests with gaps over 1 eV in r²SCAN, on three oxides and TiCoSb, whose gaps reach 2.2 eV, it fell short of all 14 measured coefficients, typically by a third."}}, "run_times": {"this_property": ["r²SCAN+SOC single point with band energies, 2 runs (22 atoms, 32 k-points): 30 s (bands at 23 k-points) and 54 s (bands at 85 k-points) on 16 vCPUs (AMD EPYC).", "BoltzTraP2, band interpolation and Boltzmann transport (22 atoms, 18 bands, 80 irreducible k-points): 5 s on 4 vCPUs (AMD EPYC).", "BoltzTraP2, band interpolation and search for valleys (22 atoms, 18 bands, 80 irreducible k-points): 2 s on 4 vCPUs (AMD EPYC).", "Together these used 23 vCPU-minutes."]}}